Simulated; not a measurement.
{"title": "SiH₃CH₃(g) → SiH₂CH₃* + H*, at the two atoms of the upper terrace's last dimer (bare Si and bare Si) on Si(001)-2×1 with rebonded SB steps", "sort": "dissociative adsorption", "process": "epitaxy on Si from the vapour, or its doping, pretreatment or contamination", "equation": "SiH₃CH₃(g) → SiH₂CH₃* + H*", "surface": "Si(001)-2×1 with rebonded SB steps: a strip of the top layer, three dimers long, that repeats every eight surface spacings. The steps cross its dimer rows, and the lower terrace's first atoms are bonded to their edges. It is clean. The site is the two atoms of the upper terrace's last dimer (Si and Si), which are bare. In the equation, * marks a group on the surface.", "molecules": ["methylsilane"], "series": [{"series": "dissociative adsorption, as the site changes (reaction: SiH₃CH₃(g) → SiH₂CH₃* + H*; crystal: Si; face: (001)-2×1 with rebonded SB steps; cover of the other sites: none)", "what_changes": "the site", "here": "at the two atoms of the upper terrace's last dimer (bare Si and bare Si)"}, {"series": "dissociative adsorption, as the reaction changes (crystal: Si; face: (001)-2×1 with rebonded SB steps; cover of the other sites: none; at the two atoms of the upper terrace's last dimer (bare Si and bare Si))", "what_changes": "the reaction", "here": "SiH₃CH₃(g) → SiH₂CH₃* + H*"}, {"series": "dissociative adsorption, as the cover of the other sites changes (reaction: SiH₃CH₃(g) → SiH₂CH₃* + H*; crystal: Si; face: (001)-2×1 with rebonded SB steps; at the two atoms of the upper terrace's last dimer (bare Si and bare Si))", "what_changes": "the cover of the other sites", "here": "none"}], "method": {"slab": "The slab has 7 atomic layers, and was built at the bulk's r²SCAN+rVV10 lattice constants. Its lowest two layers are held, as is the underside's ending of H. The top's reconstruction and cover were chosen, and weren't tested against others. For this record DFT relaxed all but the 128 held atoms of the slab's 268 (Si₂₀₄H₆₄), in a periodic cell of 15.37 by 30.75 Å at 90° (4.73 nm²) that is 25 Å high.", "dft": "Plane-wave PAW DFT in our DFT code, with a cutoff of 510 eV (around which the plane waves fade out), the single k-point (0.25, 0.25), Gaussian smearing of 0.02 eV and a dipole correction. Each gas is one molecule in a box, at the same cutoff. Structures were converged on r²SCAN+rVV10's own forces, to 0.03 eV/Å unless a doubt says otherwise, by our optimiser, in which a learned potential only chooses the next point. Each energy is then a single point with a search for lower electronic states, magnetic ones included. The values in HSE06-D3(BJ), rev-vdW-DF2 and RPBE are such single points on r²SCAN+rVV10's structures, and not those methods' own minima or saddles. RPBE has no dispersion term, so can put a state that dispersion binds, as it does a large adsorbed molecule, far too high. The values on a finer k-mesh are single points on the same structures.", "search": "Paths were searched with the potential PET-MAD (PET-MAD-S 1.6, learned from r²SCAN without spin), with D3(BJ) added. From 2 choices of reacting atoms it relaxed 223 poses with the bonds half made, tried to climb from 39 of them to saddles, and drove the bonds from 20 other starts, and found 15 paths, repeats included. Some of those tries were on this slab with its other bare atoms of group IV capped by H, since the potential can let them catch the fragments. A saddle from there was only a first guess on the bare slab. 2 of the lowest paths were then tried in DFT. The record gives one that runs downhill from the gas if there is one, and otherwise the lowest, preferring those without side reactions. Each saddle has a negative curvature in DFT, and was followed down on both sides. A lower path, or another reaction altogether, may exist. Any barrier between the gas and the path's start wasn't searched for in DFT.", "zero_point_terms": "They are harmonic, from the vibrations of 15 atoms at and around the reacting bonds, with all the others held. Each is for r²SCAN+rVV10's own states, and needn't suit a method whose value is between others.", "warnings": "The optimiser's points go through the program's interface for dynamics, which can warn of a trajectory's energy whenever the search jumps to an unrelated structure. A real change of electronic state at a given structure shows against its single point, and is then listed as a doubt."}, "known_errors": ["This sort of step missed our check against measurements. Against 3 measured activation energies of hydrides' and HCl's sticking on Si(001) and Ge(001), with zero-point terms added and the lowest of our mechanisms for each, r²SCAN+rVV10 was off by 0.33 eV on average (98% of their mean size), and too low in each. On the same structures the error was 0.26 eV (77%) in HSE06-D3(BJ), 0.21 eV (62%) in rev-vdW-DF2, 0.19 eV (57%) in RPBE. An apparent activation energy of sticking is only a rough measure of the saddle's energy from the gas.", "In 94 random steps of this kind, a second search with two to four times the tries found a path more than 0.1 eV lower, or one with no barrier, in 6, where barriers averaged 1.0 eV. Six slower ones hadn't ended, and neither search can find a mechanism that wasn't among its routes.", "On our structures, mostly of non-metals, VASP's single points repeated 133 of r²SCAN+rVV10's barriers to 0.008 eV on average (1% of their mean size), and 159 reaction energies to 0.012 eV (1%). A finer k-mesh moved such values by under 0.01 eV on average (under 1%), and by 0.17 eV at most.", "Energies are electronic ones, extrapolated to no smearing, with no zero-point, thermal or entropy terms and no spin–orbit coupling. They hold for this slab and coverage, and the slab's size wasn't varied for this case."], "doubts": ["Some of these results are doubtful; see the notes after them."], "reacting_bonds": {"site_and_mechanism": "SiH₂CH₃ goes to a surface Si atom and H to the other", "bonds_to_form": ["Si269–Si3", "H274–Si4"], "bonds_to_break": ["Si269–H274"]}, "outcome": "One saddle was found on the path.", "values": [{"quantity": "barrier", "definition": "The energy of the saddle less that of the path's start.", "eV": {"r²SCAN+rVV10": 0.21, "HSE06-D3(BJ)": 0.21, "rev-vdW-DF2": 0.27, "RPBE": 0.25, "r²SCAN+rVV10 on a finer k-mesh": 0.21}, "agreement": "The slab's 3 methods with dispersion span 0.06 eV, or 29% of r²SCAN+rVV10's value.", "zero_point_term_to_add_eV": {"r²SCAN+rVV10": -0.01}}, {"quantity": "saddle's energy from the gas", "definition": "The energy of the saddle less that of the reactants apart. It's negative where the saddle lies below the gas's level.", "eV": {"r²SCAN+rVV10": -0.2, "HSE06-D3(BJ)": -0.33, "rev-vdW-DF2": -0.1, "RPBE": 0.28, "r²SCAN+rVV10 on a finer k-mesh": -0.2}, "agreement": "The slab's 3 methods with dispersion agree on the sign, and span 0.23 eV, or 115% of r²SCAN+rVV10's value. RPBE, without dispersion, has the opposite sign to r²SCAN+rVV10.", "zero_point_term_to_add_eV": {"r²SCAN+rVV10": 0.01}}, {"quantity": "reverse barrier", "definition": "The energy of the saddle less that of the path's end.", "eV": {"r²SCAN+rVV10": 1.99, "HSE06-D3(BJ)": 1.97, "rev-vdW-DF2": 1.88, "RPBE": 1.92, "r²SCAN+rVV10 on a finer k-mesh": 1.99}, "agreement": "The slab's 3 methods with dispersion span 0.11 eV, or 6% of r²SCAN+rVV10's value.", "zero_point_term_to_add_eV": {"r²SCAN+rVV10": -0.04}}, {"quantity": "largest rise", "definition": "Each method's own largest rise from one state to a later one, between the reactants and the products, among the states that it calculated. In r²SCAN+rVV10 it's from the path's start to the saddle.", "eV": {"r²SCAN+rVV10": 0.21, "HSE06-D3(BJ)": 0.21, "rev-vdW-DF2": 0.27, "RPBE": 0.28, "r²SCAN+rVV10 on a finer k-mesh": 0.21}, "agreement": "The slab's 3 methods with dispersion span 0.06 eV, or 29% of r²SCAN+rVV10's value.", "zero_point_term_to_add_eV": {"r²SCAN+rVV10": -0.01}}, {"quantity": "adsorption energy", "definition": "The energy of the path's start less that of the reactants apart. It's negative where the gas binds, before it reacts. Only places near the reacting sites were searched.", "eV": {"r²SCAN+rVV10": -0.41, "HSE06-D3(BJ)": -0.54, "rev-vdW-DF2": -0.37, "RPBE": 0.04, "r²SCAN+rVV10 on a finer k-mesh": -0.41}, "agreement": "The slab's 3 methods with dispersion agree on the sign, and span 0.17 eV, or 41% of r²SCAN+rVV10's value. RPBE, without dispersion, has the opposite sign to r²SCAN+rVV10.", "zero_point_term_to_add_eV": {"r²SCAN+rVV10": 0.02}}, {"quantity": "reaction energy", "definition": "The energy of the path's end less that of the reactants apart. It's negative where the step releases energy. The product is the minimum in which this path ends, and may not be the lowest.", "eV": {"r²SCAN+rVV10": -2.19, "HSE06-D3(BJ)": -2.3, "rev-vdW-DF2": -1.98, "RPBE": -1.64, "r²SCAN+rVV10 on a finer k-mesh": -2.19}, "agreement": "The slab's 3 methods with dispersion agree on the sign, and span 0.32 eV, or 15% of r²SCAN+rVV10's value. RPBE, without dispersion, has the same sign as r²SCAN+rVV10.", "zero_point_term_to_add_eV": {"r²SCAN+rVV10": 0.05}}], "rate_constants": {"about": "log₁₀ of rates in s⁻¹ over one saddle at one site, by harmonic transition-state theory. Each takes its method's energies, and r²SCAN+rVV10's quantum vibrations of the atoms that the zero-point terms cover, with those under 50 cm⁻¹ raised to that. The spread is that of the methods with dispersion. It isn't the whole error, since tunnelling, other paths, anharmonic motion and the other atoms' entropy are left out. None is given where a barrier is too low for the theory, or from a molecule that the method binds by under 3kT. They haven't been checked against measurements, and aren't rates of growth or etching.", "tables": [{"of": "From the gas over the saddle. It's for a free site and an ideal gas at 1 Torr, and holds while adsorbed molecules mostly desorb again. None is given where they would mostly fill the site.", "rates": [{"celsius": 400, "log10_per_second": {"r²SCAN+rVV10": 2.9, "HSE06-D3(BJ)": 3.9, "rev-vdW-DF2": 2.1, "RPBE": -0.7}, "spread_in_decades": 1.8}, {"celsius": 600, "log10_per_second": {"r²SCAN+rVV10": 2.7, "HSE06-D3(BJ)": 3.5, "rev-vdW-DF2": 2.1, "RPBE": -0.1}, "spread_in_decades": 1.4}, {"celsius": 800, "log10_per_second": {"r²SCAN+rVV10": 2.6, "HSE06-D3(BJ)": 3.3, "rev-vdW-DF2": 2.2, "RPBE": 0.4}, "spread_in_decades": 1.1}, {"celsius": 1000, "log10_per_second": {"r²SCAN+rVV10": 2.6, "HSE06-D3(BJ)": 3.1, "rev-vdW-DF2": 2.2, "RPBE": 0.7}, "spread_in_decades": 0.9}]}, {"of": "From the path's start over the saddle. The molecule can desorb instead, so this doesn't rank gases by how readily they react.", "rates": [{"celsius": 400, "log10_per_second": {"r²SCAN+rVV10": 10.6, "HSE06-D3(BJ)": 10.6, "rev-vdW-DF2": 10.1, "RPBE": null}, "spread_in_decades": 0.5}, {"celsius": 600, "log10_per_second": {"r²SCAN+rVV10": 10.9, "HSE06-D3(BJ)": 10.9, "rev-vdW-DF2": 10.6, "RPBE": null}, "spread_in_decades": 0.3}, {"celsius": 800, "log10_per_second": {"r²SCAN+rVV10": 11.2, "HSE06-D3(BJ)": 11.2, "rev-vdW-DF2": 10.9, "RPBE": null}, "spread_in_decades": 0.3}, {"celsius": 1000, "log10_per_second": {"r²SCAN+rVV10": 11.3, "HSE06-D3(BJ)": 11.3, "rev-vdW-DF2": 11.1, "RPBE": null}, "spread_in_decades": 0.2}]}, {"of": "Backwards from the path's end over the saddle.", "rates": [{"celsius": 400, "log10_per_second": {"r²SCAN+rVV10": -1.9, "HSE06-D3(BJ)": -1.7, "rev-vdW-DF2": -1.1, "RPBE": -1.4}, "spread_in_decades": 0.8}, {"celsius": 600, "log10_per_second": {"r²SCAN+rVV10": 1.5, "HSE06-D3(BJ)": 1.6, "rev-vdW-DF2": 2.1, "RPBE": 1.9}, "spread_in_decades": 0.6}, {"celsius": 800, "log10_per_second": {"r²SCAN+rVV10": 3.6, "HSE06-D3(BJ)": 3.7, "rev-vdW-DF2": 4.1, "RPBE": 3.9}, "spread_in_decades": 0.5}, {"celsius": 1000, "log10_per_second": {"r²SCAN+rVV10": 5.0, "HSE06-D3(BJ)": 5.1, "rev-vdW-DF2": 5.5, "RPBE": 5.3}, "spread_in_decades": 0.5}]}]}, "notes": ["HSE06-D3(BJ)'s values are less sure, since the program warned of the surface before the step, the path's start, the saddle and the path's end (dispersion reference change)."], "states": {"about": "All of these are r²SCAN+rVV10's, unless a key names another method. An atom's number is its place in the cell, and a bonded neighbour is any atom within about 1.3 times the sum of the covalent radii, which at a saddle can be a mere contact. Energies count from the surface before the step, with any arriving gas far away. An imaginary wavenumber is from DFT's curvature along a direction that the optimiser's model gave, so its size is a lower limit. Stiff vibrations are the harmonic ones above 1300 cm⁻¹, of the atoms around the reacting bonds alone. Bader's charges are left out where their basins were doubtful, and on a slab with covalent bonds between like atoms, where their signs can mislead. Löwdin's are on another scale, and are too positive by the electrons that their orbitals miss, as their mean shows. Atoms' moments are Hirshfeld's. A slab's gap and edges are those of the whole thin slab at its k-points, surface states and underside included, so they aren't the material's own. Those points omit Γ, so they can overstate even the slab's gap, and serve only to compare states. Where a molecule has no bound empty level, its LUMO is a state of its box. The dipole is the whole cell's, and is positive where its positive end is on top.", "in_order": [{"state": "the surface before the step", "is": "a minimum", "bonded_neighbours_Å": {"Si3": "Si4 2.31, Si27 2.44, Si31 2.46", "Si4": "Si3 2.31, Si28 2.35, Si32 2.43, Si59 2.86"}, "loewdin_charges_e": {"Si3": -0.09, "Si4": 0.18, "mean of all atoms": 0.04}, "gap_eV": {"r²SCAN+rVV10": 0.39, "HSE06-D3(BJ)": 0.65}, "band_edges_from_the_vacuum_eV": {"r²SCAN+rVV10": {"highest_filled": -5.05, "lowest_empty": -4.66}, "HSE06-D3(BJ)": {"highest_filled": -5.15, "lowest_empty": -4.49}}, "dipole_e_Å": -0.39}, {"state": "the arriving gas", "is": "a molecule of SiCH₆", "lengths_Å": {"Si269–H274": 1.48}, "stiff_vibrations_per_cm": [1457, 1458, 2216, 2217, 2221, 3039, 3117, 3118], "bonded_neighbours_Å": {"Si269": "H276 1.48, H275 1.48, H274 1.48, C270 1.87", "H274": "Si269 1.48"}, "loewdin_charges_e": {"Si269": 0.74, "H274": -0.1, "mean of all atoms": 0.04}, "homo_lumo_gap_eV": {"r²SCAN+rVV10": 8.06, "HSE06-D3(BJ)": 8.33}}, {"state": "the path's start", "is": "a minimum", "energy_eV": -0.41, "lengths_Å": {"Si269–Si3": 3.85, "H274–Si4": 1.78, "Si269–H274": 1.56}, "stiff_vibrations_per_cm": [1437, 1448, 1853, 2230, 2267, 3024, 3105, 3119], "bonded_neighbours_Å": {"Si3": "Si4 2.39, Si27 2.46, Si31 2.47", "Si4": "H274 1.78, Si3 2.39, Si28 2.39, Si32 2.46", "Si269": "H275 1.48, H276 1.48, H274 1.56, C270 1.85", "H274": "Si269 1.56, Si4 1.78"}, "loewdin_charges_e": {"Si3": -0.19, "Si4": 0.23, "Si269": 0.86, "H274": -0.1, "mean of all atoms": 0.04}, "moments_muB": {"cell": 0.0, "Si8": -0.17, "Si7": 0.15}, "gap_eV": {"r²SCAN+rVV10": 0.38, "HSE06-D3(BJ)": 0.66}, "dipole_e_Å": 0.16}, {"state": "the saddle", "is": "a saddle", "energy_eV": -0.2, "lengths_Å": {"Si269–Si3": 2.88, "H274–Si4": 1.6, "Si269–H274": 1.72}, "angles_deg": {"H274–Si269–Si3": 79, "Si269–H274–Si4": 118}, "imaginary_wavenumber_per_cm": 141, "stiff_vibrations_per_cm": [1435, 1446, 1721, 2128, 2228, 3018, 3093, 3133], "bonded_neighbours_Å": {"Si3": "Si4 2.38, Si27 2.45, Si31 2.47, Si269 2.88", "Si4": "H274 1.60, Si3 2.38, Si28 2.42, Si32 2.46, Si269 2.84", "Si269": "H275 1.48, H276 1.50, H274 1.72, C270 1.86, Si4 2.84, Si3 2.88", "H274": "Si4 1.60, Si269 1.72"}, "loewdin_charges_e": {"Si3": -0.18, "Si4": 0.22, "Si269": 0.82, "H274": -0.05, "mean of all atoms": 0.04}, "gap_eV": {"r²SCAN+rVV10": 0.4, "HSE06-D3(BJ)": 0.68}, "dipole_e_Å": 0.01}, {"state": "the path's end", "is": "a minimum", "energy_eV": -2.19, "lengths_Å": {"Si269–Si3": 2.34, "H274–Si4": 1.49, "Si269–H274": 3.87}, "stiff_vibrations_per_cm": [1452, 1454, 2149, 2175, 2197, 3025, 3110, 3113], "bonded_neighbours_Å": {"Si3": "Si269 2.34, Si4 2.42, Si27 2.43, Si31 2.46", "Si4": "H274 1.49, Si3 2.42, Si28 2.42, Si32 2.45", "Si269": "H276 1.49, H275 1.49, C270 1.87, Si3 2.34", "H274": "Si4 1.49"}, "loewdin_charges_e": {"Si3": 0.01, "Si4": 0.17, "Si269": 0.62, "H274": -0.04, "mean of all atoms": 0.04}, "gap_eV": {"r²SCAN+rVV10": 0.39, "HSE06-D3(BJ)": 0.67}, "dipole_e_Å": -0.14}]}, "structures": {"about": "Positions in Å of the reacting groups and the atoms that hold them, with the vacuum along +z. The slab is periodic in its plane, so two bonded atoms may be printed a cell apart. The minima and saddles are r²SCAN+rVV10's.", "the path's start": "Si3 8.29 14.99 15.16; Si4 10.60 14.97 14.59; Si27 7.74 13.19 13.57; Si28 11.46 12.98 13.58; Si31 7.79 17.03 13.84; Si32 11.42 17.15 13.79; Si269 11.23 14.55 17.59; C270 10.58 12.82 17.52; H271 10.55 12.41 18.54; H272 9.57 12.79 17.12; H273 11.22 12.18 16.91; H274 11.42 15.12 16.16; H275 10.35 15.53 18.25; H276 12.62 14.63 18.10", "the saddle": "Si3 8.31 15.00 15.06; Si4 10.66 14.98 14.66; Si27 7.74 13.16 13.55; Si28 11.45 12.97 13.58; Si31 7.79 17.08 13.84; Si32 11.43 17.16 13.79; Si269 9.97 14.82 17.41; C270 9.35 13.08 17.64; H271 9.62 12.73 18.64; H272 8.27 13.02 17.50; H273 9.82 12.41 16.91; H274 11.15 15.06 16.18; H275 9.19 15.99 17.85; H276 11.24 14.90 18.21", "the path's end": "Si3 8.39 15.02 14.93; Si4 10.80 14.97 14.91; Si27 7.75 13.15 13.52; Si28 11.44 13.05 13.59; Si31 7.80 17.13 13.81; Si32 11.42 17.07 13.82; Si269 7.50 14.94 17.10; C270 7.85 13.28 17.89; H271 7.44 13.23 18.90; H272 7.41 12.47 17.30; H273 8.93 13.10 17.95; H274 11.29 15.01 16.32; H275 6.03 15.16 16.98; H276 8.06 16.05 17.90"}, "notes_on_the_results": {"doubts": ["Each slab's structure was made without spin, and wasn't made again where a single point found a lower state, to keep the steps buckled. ", "The single point of the path's start has a force of 0.10 eV/Å, where the run that made its structure had 0.03. That run had no spin, and the single point has moments."]}, "run_times": ["relaxations with the learned potential PET-MAD and D3(BJ) (268 atoms): 100 s on 8 vCPUs (AMD EPYC).", "r²SCAN+rVV10 relaxation in our DFT code, with the learned potential PET-MAD choosing the steps, 6 runs (268 to 276 atoms): 208 to 1,062 s each on 16 vCPUs (AMD EPYC).", "a run of our DFT code that needed more memory, 11 runs (268 to 276 atoms): 148 to 411 s each on 16 vCPUs (AMD EPYC).", "r²SCAN+rVV10 single point in our DFT code, with a search for lower electronic states, 10 runs (268 to 276 atoms): 359 to 2,288 s each on 32 vCPUs (AMD EPYC, Intel Xeon).", "search for the step's paths with the learned potential PET-MAD and D3(BJ), 2 runs (276 to 302 atoms): 6,407 to 9,389 s each on 16 vCPUs (AMD EPYC).", "r²SCAN+rVV10 relaxation of a molecule in our DFT code, with the learned potential PET-MAD choosing the steps (8 atoms): 19 s on 8 vCPUs (AMD EPYC).", "r²SCAN+rVV10 single point of a molecule in our DFT code, with a search for lower electronic states, 2 runs (8 atoms): 17 to 18 s each on 8 vCPUs (AMD EPYC).", "r²SCAN+rVV10 search for saddles and their ends in our DFT code, with the learned potential PET-MAD choosing the steps (276 atoms): 1,814 s on 16 vCPUs (AMD EPYC).", "rev-vdW-DF2 single point of a molecule in our DFT code, with a search for lower electronic states (8 atoms): 14 s on 8 vCPUs (AMD EPYC).", "RPBE single point of a molecule in our DFT code, with a search for lower electronic states (8 atoms): 9 s on 8 vCPUs (AMD EPYC).", "HSE06-D3(BJ) single point of a molecule in our DFT code, with a search for lower electronic states (8 atoms): 14 s on 8 vCPUs (AMD EPYC).", "rev-vdW-DF2 single point in our DFT code, with a search for lower electronic states (268 atoms): 178 s on 32 vCPUs (AMD EPYC).", "RPBE single point in our DFT code, with a search for lower electronic states (268 atoms): 358 s on 16 vCPUs (AMD EPYC).", "HSE06-D3(BJ) single point in our DFT code, with a search for lower electronic states (268 atoms): 55 s on one H200.", "a run of our DFT code that needed more memory, 2 runs (268 to 276 atoms): 454 to 600 s each on 60 vCPUs (Intel Xeon).", "rev-vdW-DF2 single points on 3 structures in our DFT code, with a search for lower electronic states (276 atoms): 754 s on 32 vCPUs (AMD EPYC).", "RPBE single points on 3 structures in our DFT code, with a search for lower electronic states (276 atoms): 1,853 s on 16 vCPUs (AMD EPYC).", "HSE06-D3(BJ) single points on 3 structures in our DFT code, with a search for lower electronic states (276 atoms): 227 s on one H200.", "r²SCAN+rVV10 single points on 3 structures in our DFT code, with a search for lower electronic states (276 atoms): 11,482 s on 32 vCPUs (Intel Xeon).", "r²SCAN+rVV10 force constants by finite differences in our DFT code, 4 runs (268 to 276 atoms): 1,745 to 4,833 s each on 16 vCPUs (AMD EPYC).", "r²SCAN+rVV10 force constants by finite differences in our DFT code (8 atoms): 98 s on 8 vCPUs (AMD EPYC)."]}